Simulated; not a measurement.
{"material": "amorphous SiO₂/largely crystalline HfO₂ with an oxide layer of 75% Sc and 25% In", "family": "dipole layers between amorphous silica and largely crystalline hafnia", "design": {"dopant": "Sc", "codopant": "In", "share": 25}, "added_cations_1e14_per_cm2": {"In": 1.81, "Sc": 5.44}, "method": "Learned potentials made this structure. NEP89 quenched the two films, and PET-MAD relaxed them, and then, with every mass set to 25 u, melted the middle of the stack at 5000 K, held it at 3200 K for 4.5 ps, cooled it to 1400 K in 9 ps and then to 100 K, and relaxed it. r²SCAN at 500 eV (PAW, Γ point, dipole correction) then relaxed it for up to 12 steps, towards 0.12 eV/Å. Atoms tagged 0 stayed where the potentials put them, and those tagged 2 moved as one body. The undoped stacks' and crystalline oxides' values were calculated beforehand in the DFT code, with the same PAW files. A threshold shift is the vacuum step of a blank, which is the same stack with a layer of HfO₂, less this stack's.", "check_against_measurements": "This method missed its check: for six elements, differences between mean shifts were 0.32 V off, where 0.25 was allowed and predicting no change gives 0.44. That supports a large change's direction, and not its size. The other quantities are unchecked. No measured shift was compared for In. Measured with Sc alone, in other stacks: −0.05 V for a whole film of its oxide, with fixed charge taken out (Adachi et al., ECS Transactions 11(4), 157, 2007).", "limits": "There is no silicon channel, gate metal or fixed charge, and the layer was put at the interface by hand. The potentials have no explicit long-range electrostatics. PET-MAD's energies favour large dipoles more than r²SCAN's do, so it probably exaggerates differences between layers. The slab's free faces can set its gap. The melt's height is fixed by an assumed volume for each oxide, which the added thickness mostly repeats.", "note": "This is one small glass. Its step scatters from glass to glass by 0.6 to 1.2 V, depending on the layer, so only the mean of many is a prediction. A state's shares are as the DFT code divides it among the atoms, and another division would give other shares.", "zero_of_the_shifts": "The blank only adds HfO₂ to HfO₂, which should shift nothing, yet its vacuum step lies 0.26 ± 0.05 V from that of the stack with no layer, for an unknown cause. So the zero of these shifts is unsure by about that much, and those from the blank were mostly more negative than the measured ones. This layer's mean shift is negative from the blank and positive from the stack with no layer, so the calculation doesn't show which way it moves a threshold.", "threshold_shift_of_all_cells_V": {"mean": -0.006, "standard_error": 0.071, "cells": 124, "mean_from_the_stack_with_no_layer": 0.261}, "r2SCAN": {"vacuum_step_hafnia_less_silica_eV": -1.69, "slab_gap_eV": 3.991, "highest_filled_state_shares": {"Si": 0.0, "O": 0.95, "Hf": 0.04, "Sc": 0.0, "In": 0.0}, "lowest_empty_state_shares": {"Si": 0.01, "O": 0.46, "Hf": 0.07, "Sc": 0.27, "In": 0.2}, "threshold_shift_V": -0.094, "largest_force_left_eV_per_angstrom": 0.111, "dopants": {"In": {"effective_coordination_number": 4.6, "oxygen_bond_angstrom": 2.126, "share_of_its_oxygens_on_Si": 0.4, "share_of_its_oxygens_on_Hf": 0.7}, "Sc": {"effective_coordination_number": 5.02, "oxygen_bond_angstrom": 2.086, "share_of_its_oxygens_on_Si": 0.56, "share_of_its_oxygens_on_Hf": 0.68}}, "Si_O_Si_bridges": 40, "oxygens_on_one_Si": 16, "O_O_bonds": 0}, "structure_from_the_learned_potentials": {"cell_angstrom": [10.5, 10.5, 29.0], "elements": "Si Si Si O O Si O Si O O O O O Si O Si O Si O O O Si O O Si O O O O O Si Si Si O Si Si O Si O O O O Si O Si O O O O O Si Si O O O Si Si O O O Si O O Si O O O O O O O O O O Hf O Hf Hf Hf O O Hf O O O O O O Hf Hf O Hf Hf O O Hf Hf O O Hf Hf Hf O O O Hf O Hf O Hf Hf O O O O O Hf O O Hf O O O O O O O O O O Hf O O O O O Hf O O Hf O O O Hf O O Sc O O O O Sc Sc O O O O Sc O In Sc Sc O In", "tags": "01111111100001010101110111110010001100111110011111000000000100001001011121112222112112211221212212122121211122121112112211112121121122212122222111111111111111111111", "positions_angstrom": [[6.223, 4.49, 6.635], [6.094, 4.433, 9.766], [8.325, 2.548, 10.834], [1.845, 5.313, 12.237], [9.472, 8.017, 12.865], [0.804, 5.819, 11.124], [0.802, 4.975, 9.712], [1.443, 10.395, 14.96], [2.855, 9.699, 14.571], [4.187, 0.811, 5.984], [7.568, 8.087, 6.086], [6.368, 3.982, 8.163], [7.666, 4.291, 5.887], [6.035, 4.808, 15.318], [9.73, 7.758, 7.567], [3.866, 10.422, 11.773], [4.166, 2.169, 8.178], [8.09, 1.37, 13.68], [9.373, 4.705, 7.821], [3.124, 4.027, 13.979], [3.904, 1.087, 12.928], [9.825, 9.58, 12.725], [4.89, 8.663, 6.439], [1.06, 9.453, 16.243], [8.761, 6.853, 11.969], [6.126, 6.057, 10.108], [5.831, 6.38, 15.037], [6.649, 9.048, 10.577], [3.679, 10.112, 8.278], [10.27, 10.38, 7.295], [7.248, 10.272, 9.566], [9.988, 9.17, 8.308], [6.169, 7.696, 6.895], [6.127, 0.39, 8.46], [6.93, 7.491, 9.967], [2.847, 5.599, 13.495], [9.416, 6.224, 5.538], [9.2, 7.764, 6.032], [9.638, 3.007, 9.993], [4.284, 6.003, 12.812], [8.003, 8.406, 19.967], [10.466, 9.744, 11.241], [1.228, 8.968, 10.546], [8.571, 9.499, 8.986], [10.389, 3.931, 8.834], [7.312, 6.606, 12.594], [7.765, 1.093, 10.353], [7.303, 3.766, 10.601], [1.191, 7.383, 10.876], [6.566, 1.156, 14.277], [9.216, 4.729, 6.191], [3.746, 9.859, 6.658], [6.428, 7.874, 8.518], [5.076, 3.48, 6.029], [2.205, 9.547, 6.117], [0.645, 10.102, 5.961], [0.906, 2.618, 6.292], [0.977, 9.071, 8.929], [0.717, 1.18, 5.49], [4.765, 3.835, 10.495], [3.995, 2.358, 6.558], [5.842, 6.102, 6.597], [2.51, 2.918, 6.166], [4.596, 0.791, 8.941], [4.538, 0.732, 10.529], [0.59, 2.769, 7.912], [10.373, 3.712, 5.615], [2.544, 9.706, 11.137], [10.183, 8.895, 5.266], [4.747, 4.266, 16.233], [4.718, 9.274, 12.576], [0.418, 10.119, 13.77], [9.76, 4.545, 21.912], [7.385, 4.394, 16.147], [7.974, 4.699, 18.249], [2.728, 5.915, 17.99], [1.011, 0.41, 22.205], [6.26, 8.319, 23.302], [2.756, 3.072, 23.304], [6.26, 9.792, 21.912], [1.085, 3.906, 16.264], [9.758, 2.118, 19.59], [6.259, 1.82, 21.719], [0.958, 0.689, 20.048], [4.488, 9.037, 16.334], [4.508, 1.775, 23.677], [1.01, 1.78, 23.677], [4.628, 0.664, 19.962], [6.294, 2.087, 19.622], [9.759, 3.074, 23.304], [2.761, 9.795, 21.918], [9.726, 7.324, 19.596], [6.256, 3.071, 23.303], [4.493, 5.917, 20.019], [1.01, 7.028, 23.677], [9.763, 8.323, 23.306], [4.427, 9.844, 18.326], [2.76, 1.823, 21.718], [4.47, 1.493, 15.778], [4.509, 0.408, 22.203], [4.507, 5.657, 22.197], [4.863, 10.414, 14.445], [6.263, 7.069, 21.715], [2.678, 8.578, 18.017], [8.005, 1.776, 23.675], [0.963, 9.864, 18.374], [6.364, 8.828, 18.063], [2.783, 2.043, 19.572], [8.01, 7.026, 23.67], [1.009, 5.662, 22.201], [6.304, 7.358, 19.638], [1.006, 4.222, 23.73], [9.708, 8.774, 18.092], [9.762, 5.93, 18.071], [6.054, 3.799, 14.053], [4.508, 4.217, 23.725], [0.975, 4.686, 18.147], [1.037, 5.907, 20.02], [9.766, 1.825, 21.72], [2.76, 8.321, 23.304], [4.48, 8.436, 19.747], [4.492, 3.203, 19.878], [0.996, 8.434, 19.841], [8.047, 0.784, 20.063], [8.008, 4.218, 23.726], [6.217, 6.164, 17.944], [9.762, 9.795, 21.917], [7.938, 5.902, 19.978], [2.955, 3.327, 17.91], [6.259, 4.542, 21.912], [2.701, 7.219, 19.607], [9.965, 0.907, 17.893], [4.511, 7.024, 23.67], [2.758, 7.072, 21.717], [9.77, 7.074, 21.718], [2.752, 0.591, 18.162], [8.008, 5.657, 22.199], [6.225, 3.472, 18.125], [2.756, 4.545, 21.915], [8.009, 0.407, 22.204], [4.512, 9.465, 23.729], [8.008, 9.467, 23.729], [1.012, 9.471, 23.734], [4.5, 4.635, 18.368], [2.453, 6.628, 14.67], [6.455, 0.93, 17.815], [2.644, 8.12, 15.963], [8.472, 7.222, 10.39], [1.024, 3.216, 19.584], [8.037, 3.269, 19.79], [8.831, 1.846, 15.047], [5.693, 7.458, 13.191], [6.149, 7.908, 16.277], [6.299, 8.893, 14.588], [9.597, 3.432, 17.872], [1.474, 1.447, 15.409], [8.508, 10.438, 13.034], [6.264, 2.253, 16.164], [9.844, 5.66, 11.838], [4.709, 3.729, 12.51], [2.937, 3.021, 15.778], [10.271, 2.326, 16.264], [8.415, 2.42, 12.467], [8.082, 9.999, 18.441]]}, "structure_after_r2SCAN": {"cell_angstrom": [10.5, 10.5, 29.0], "elements": "Si Si Si O O Si O Si O O O O O Si O Si O Si O O O Si O O Si O O O O O Si Si Si O Si Si O Si O O O O Si O Si O O O O O Si Si O O O Si Si O O O Si O O Si O O O O O O O O O O Hf O Hf Hf Hf O O Hf O O O O O O Hf Hf O Hf Hf O O Hf Hf O O Hf Hf Hf O O O Hf O Hf O Hf Hf O O O O O Hf O O Hf O O O O O O O O O O Hf O O O O O Hf O O Hf O O O Hf O O Sc O O O O Sc Sc O O O O Sc O In Sc Sc O In", "tags": "01111111100001010101110111110010001100111110011111000000000100001001011121112222112112211221212212122121211122121112112211112121121122212122222111111111111111111111", "positions_angstrom": [[6.223, 4.49, 6.635], [6.099, 4.403, 9.779], [8.346, 2.537, 10.81], [1.896, 5.179, 12.119], [9.486, 7.914, 12.839], [0.855, 5.776, 11.065], [0.841, 4.977, 9.639], [1.472, 10.24, 14.844], [2.874, 9.564, 14.409], [4.187, 0.811, 5.984], [7.568, 8.087, 6.086], [6.368, 3.982, 8.163], [7.666, 4.291, 5.887], [6.045, 4.626, 15.14], [9.73, 7.758, 7.567], [3.857, 10.381, 11.728], [4.166, 2.169, 8.178], [8.061, 1.258, 13.574], [9.373, 4.705, 7.821], [3.155, 3.852, 13.842], [3.898, 1.08, 12.869], [9.808, 9.475, 12.664], [4.89, 8.663, 6.439], [1.102, 9.258, 16.092], [8.79, 6.75, 11.928], [6.123, 6.038, 10.106], [5.817, 6.202, 14.885], [6.672, 9.02, 10.574], [3.679, 10.112, 8.278], [10.27, 10.38, 7.295], [7.246, 10.259, 9.562], [9.988, 9.17, 8.308], [6.169, 7.696, 6.895], [6.127, 0.39, 8.46], [6.942, 7.464, 9.948], [2.928, 5.428, 13.348], [9.416, 6.224, 5.538], [9.2, 7.764, 6.032], [9.669, 3.0, 9.997], [4.327, 5.888, 12.676], [8.059, 8.178, 19.778], [10.443, 9.662, 11.193], [1.234, 8.926, 10.525], [8.571, 9.499, 8.986], [10.389, 3.931, 8.834], [7.371, 6.439, 12.575], [7.752, 1.094, 10.334], [7.344, 3.768, 10.589], [1.252, 7.345, 10.867], [6.516, 1.01, 14.061], [9.216, 4.729, 6.191], [3.746, 9.859, 6.658], [6.428, 7.874, 8.518], [5.076, 3.48, 6.029], [2.205, 9.547, 6.117], [0.645, 10.102, 5.961], [0.906, 2.618, 6.292], [0.977, 9.071, 8.929], [0.717, 1.18, 5.49], [4.801, 3.734, 10.484], [3.995, 2.358, 6.558], [5.842, 6.102, 6.597], [2.51, 2.918, 6.166], [4.596, 0.791, 8.941], [4.544, 0.732, 10.526], [0.59, 2.769, 7.912], [10.373, 3.712, 5.615], [2.525, 9.705, 11.11], [10.183, 8.895, 5.266], [4.779, 4.086, 16.081], [4.715, 9.228, 12.496], [0.392, 10.041, 13.699], [9.818, 4.292, 21.722], [7.406, 4.243, 15.975], [8.015, 4.484, 18.071], [2.781, 5.671, 17.828], [1.069, 0.158, 22.015], [6.318, 8.066, 23.112], [2.814, 2.819, 23.114], [6.318, 9.54, 21.723], [1.119, 3.7, 16.111], [9.805, 1.884, 19.411], [6.317, 1.567, 21.529], [1.009, 0.447, 19.867], [4.532, 8.85, 16.146], [4.566, 1.523, 23.487], [1.068, 1.528, 23.487], [4.692, 0.415, 19.768], [6.355, 1.845, 19.43], [9.817, 2.821, 23.114], [2.819, 9.542, 21.728], [9.777, 7.093, 19.414], [6.314, 2.818, 23.114], [4.552, 5.676, 19.844], [1.068, 6.776, 23.488], [9.821, 8.07, 23.116], [4.464, 9.603, 18.158], [2.818, 1.57, 21.529], [4.537, 1.321, 15.681], [4.567, 0.156, 22.014], [4.565, 5.404, 22.008], [4.908, 10.225, 14.379], [6.321, 6.816, 21.525], [2.732, 8.34, 17.841], [8.063, 1.523, 23.485], [1.016, 9.634, 18.21], [6.4, 8.612, 17.895], [2.835, 1.808, 19.386], [8.068, 6.773, 23.481], [1.067, 5.409, 22.011], [6.355, 7.132, 19.464], [1.064, 3.97, 23.541], [9.76, 8.55, 17.92], [9.812, 5.706, 17.892], [6.055, 3.604, 13.899], [4.566, 3.964, 23.535], [1.025, 4.456, 17.988], [1.086, 5.664, 19.842], [9.824, 1.572, 21.531], [2.818, 8.068, 23.114], [4.524, 8.193, 19.573], [4.554, 2.955, 19.697], [1.052, 8.19, 19.661], [8.113, 0.533, 19.879], [8.066, 3.965, 23.537], [6.265, 5.944, 17.783], [9.82, 9.542, 21.727], [7.989, 5.669, 19.796], [2.995, 3.102, 17.751], [6.317, 4.29, 21.722], [2.756, 6.973, 19.424], [10.04, 0.692, 17.706], [4.569, 6.771, 23.481], [2.816, 6.819, 21.527], [9.828, 6.822, 21.528], [2.803, 0.357, 17.983], [8.066, 5.404, 22.01], [6.282, 3.238, 17.94], [2.814, 4.292, 21.726], [8.067, 0.154, 22.014], [4.57, 9.213, 23.539], [8.066, 9.214, 23.54], [1.07, 9.218, 23.544], [4.554, 4.402, 18.2], [2.509, 6.436, 14.543], [6.56, 0.714, 17.623], [2.684, 7.94, 15.786], [8.482, 7.176, 10.368], [1.071, 2.971, 19.41], [8.081, 3.032, 19.613], [8.68, 1.698, 15.021], [5.698, 7.273, 13.033], [6.217, 7.704, 16.096], [6.355, 8.731, 14.453], [9.634, 3.21, 17.711], [1.515, 1.28, 15.305], [8.493, 10.334, 12.942], [6.366, 2.093, 15.995], [9.9, 5.594, 11.774], [4.648, 3.204, 12.437], [2.983, 2.833, 15.641], [10.286, 2.145, 16.103], [8.466, 2.355, 12.437], [8.135, 9.776, 18.239]]}, "run_times": ["melt and quench of 2 cells with the learned potential PET-MAD, 64 runs (164 atoms): 2,433 to 5,319 s each on 4 vCPUs (AMD EPYC, Intel Xeon).", "r²SCAN relaxation, 126 runs (164 atoms): 102 to 1,076 s each on 16 vCPUs (AMD EPYC, Intel Xeon).", "HSE06 single point, 4 runs (164 atoms): 652 to 1,494 s each on 16 vCPUs (AMD EPYC, Intel Xeon)."]}